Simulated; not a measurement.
{"formula": "RaUBr6", "space_group": "Cc", "property": "electric field gradients and quadrupole couplings", "method": {"name": "r²SCAN+rVV10", "program": "dft", "known_error": "In our tests on 74 crystals, none a known magnet or with a U, 83 quadrupole couplings lay typically 10% from the measured ones, but small ones can be far off, and in four salts with nearly degenerate d orbitals Fe's Mössbauer splittings were mostly 1.6 to 3 times too large."}, "notes": ["The gradients are for atoms at rest. Vzz is the tensor's principal value of largest size. A coupling is the size of eQVzz/h, for the isotope's tabulated quadrupole moment Q (Stone, IAEA, INDC(NDS)-0833, 2021). A site's number counts its element's sites in the structure's order.", "Spin–orbit coupling is left out, which can move the gradients at and beside U. In our tests it moved some heavy elements' by next to nothing, and Bi's in Bi₂Se₃ by over half.", "We haven't compared a gradient at Ra with measurement, so the known error doesn't cover it.", "The gradients are those of the magnetic state, whose order, uneven filling of the orbitals or slight distortion can give a site a gradient or an asymmetry that the structure's symmetry forbids. Where it makes a site's atoms differ, the largest is given. An NQR line leaves out the hyperfine field of that order, which would split it.", "The remaining notes are on the crystal's structure and ground state.", "Nearly all the compounds of Ra from which the hull is built are copies of like elements' compounds, so a missing competing phase is likelier than usual.", "A partly filled 5f shell has several states in r²SCAN, and a calculation can end in one that is up to 0.1 eV per atom above the lowest, with another gap and another ranking of the magnetic orders.", "The ground state's moments on uranium are the spins alone, without the orbital moments that spin–orbit coupling brings. The real moments on uranium, and their order, may be quite different, or they may vanish.", "r²SCAN puts the filled 5f levels of uranium too high and the empty ones too low, so the real gap may be much wider than r²SCAN's, as it was by 1.5 to 2 eV in our tests of three dioxides.", "With spin–orbit coupling a gap in r²SCAN+rVV10 is usually too narrow, so it needn't be nearer the real one than the gap without.", "r²SCAN+rVV10 can choose the wrong magnetic order, or give one to a crystal that really has none."], "caution": "Some of these results are doubtful; see the notes after them.", "values": {"sites": {"Ra": {"Vzz_1e21_V_per_m2": 8.33, "asymmetry": 0.13}, "U": {"Vzz_1e21_V_per_m2": null}, "Br1": {"Vzz_1e21_V_per_m2": -9.51, "asymmetry": 0.52, "Vzz_axis": "at 89° to its shortest bond (to U)", "isotope": "79Br", "quadrupole_coupling_size_MHz": 71.0, "highest_NQR_line_MHz": 37.0}, "Br2": {"Vzz_1e21_V_per_m2": -10.0, "asymmetry": 0.51, "Vzz_axis": "at 88° to its shortest bond (to U)", "isotope": "79Br", "quadrupole_coupling_size_MHz": 74.7, "highest_NQR_line_MHz": 38.9}, "Br3": {"Vzz_1e21_V_per_m2": -9.3, "asymmetry": 0.59, "Vzz_axis": "at 88° to its shortest bond (to U)", "isotope": "79Br", "quadrupole_coupling_size_MHz": 69.4, "highest_NQR_line_MHz": 36.6}, "Br4": {"Vzz_1e21_V_per_m2": -10.0, "asymmetry": 0.89, "Vzz_axis": "at 90° to its shortest bond (to U)", "isotope": "79Br", "quadrupole_coupling_size_MHz": 75.0, "highest_NQR_line_MHz": 42.2}, "Br5": {"Vzz_1e21_V_per_m2": -6.79, "asymmetry": 0.81, "Vzz_axis": "at 85° to its shortest bond (to U)", "isotope": "79Br", "quadrupole_coupling_size_MHz": 50.7, "highest_NQR_line_MHz": 28.0}, "Br6": {"Vzz_1e21_V_per_m2": -7.08, "asymmetry": 0.77, "Vzz_axis": "at 90° to its shortest bond (to U)", "isotope": "79Br", "quadrupole_coupling_size_MHz": 52.8, "highest_NQR_line_MHz": 28.9}}}, "structure": {"cell": {"a": 7.807, "b": 13.045, "c": 12.403, "beta": 100.61}, "sites": [["Ra", "4a", 0, 0.0813, 0], ["U", "4a", 0.0275, 0.4183, 0.0951], ["Br", "4a", 0.0696, 0.411, 0.4689], ["Br", "4a", 0.1978, 0.3032, 0.9563], ["Br", "4a", 0.2097, 0.1309, 0.462], ["Br", "4a", 0.368, 0.455, 0.2202], ["Br", "4a", 0.3451, 0.0479, 0.2066], ["Br", "4a", 0.4708, 0.255, 0.7088]], "relaxed_in": "r²SCAN+rVV10", "starting_structure": "a guess, made by putting other elements into another crystal's structure, with its cell estimated from like compounds, by learned potentials and a fit to DFT's volumes"}, "ground_state": {"method": "r²SCAN+rVV10", "program": "dft", "energy_above_hull_meV_per_atom": 47, "magnetic_order": "ferromagnetic", "kind_of_order_is_decided_in_this_method": false}, "notes_on_the_results": {"notes": ["In 10²¹ V/m², Vzz comes out as +5.94 (asymmetry 0.98) at U. That isn't given as a value, since the f shell may be partly filled, and this calculation can't be relied on for which of its orbitals are filled.", "By Löwdin's projections, Br1's p orbital along the axis of Vzz holds 1.83 electrons, and the two across it 1.73 each on average; Br2's p orbital along the axis of Vzz holds 1.84 electrons, and the two across it 1.74 each on average; Br4's p orbital along the axis of Vzz holds 1.85 electrons, and the two across it 1.75 each on average. These counts move charge from anions to cations, so they compare only between sites with like neighbours, and to about 0.03 electron. In our tests an imbalance of under 0.2 electron followed the gradient poorly.", "Where the asymmetry is near 1, Vzz's sign and axis say little.", "The remaining notes are on the crystal's structure and ground state.", "The crystal's relaxation moved far from the starting structure.", "The crystal's strongest bonds, judged by their lengths, formed layers before its relaxation, and now form a three-dimensional network.", "The magnetic order is undecided, since the lowest states are too close to rank with confidence.", "The gap depends on the order: in r²SCAN+rVV10 and on the same k-points, another state, with opposed spins and no net moment, has a gap that is 0.07 eV wider."]}, "run_times": {"this_property": ["r²SCAN+rVV10 single point with electric field gradients (16 atoms, 90 k-points, spin-polarised): 7.2 min on 16 vCPUs (Intel Xeon).", "r²SCAN+rVV10 single point (16 atoms, 90 k-points, spin-polarised): 10 min on 16 vCPUs (Intel Xeon).", "Together these used 4.6 vCPU-hours."]}}